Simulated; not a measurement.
{"formula": "Rb2AgLuF6", "space_group": "I4/m", "property": "elastic stiffness", "method": {"name": "r²SCAN, from the stresses under strains of about 1% with the atoms relaxed, at 0 K", "program": "dft", "known_error": "In our tests of r²SCAN on semiconductors and insulators without moments, the bulk modulus was typically 6% from the measured one (167 crystals), and the shear modulus 4%, mostly too high (57)."}, "notes": ["The constants are the independent ones, in Voigt's notation, with x along a and y in the plane of a and b.", "The first three moduli are a polycrystal's, as Hill's means of Reuss's and Voigt's bounds, and they give the sound speeds and the Debye temperature. The hydrostatic bulk modulus is a single crystal's, in the limit of zero pressure. The minimum conductivity is Cahill's estimate of what vibrations alone would carry in the same solid fully disordered, at high temperature, and isn't the crystal's.", "An elastically stable crystal can still have unstable vibrations.", "The remaining notes are on the crystal's structure and ground state.", "r²SCAN puts Cu's and Ag's filled d levels too high, so such a compound's gap is typically 1 to 2 eV too narrow, and can close."], "caution": "Some of these results are doubtful; see the notes after them.", "structure": {"cell": {"a": 6.278, "c": 9.173}, "sites": [["Rb", "4d", 0, 0.5, 0.25], ["Ag", "2a", 0, 0, 0], ["Lu", "2b", 0, 0, 0.5], ["F", "4e", 0, 0, 0.2682], ["F", "8h", 0.2121, 0.3226, 0]], "relaxed_in": "r²SCAN", "starting_structure": "a calculated one, made by putting other elements into a structure from the Materials Project or the Crystallography Open Database and relaxing it with the learned potential PET-OMat"}, "values": {"bulk_modulus_GPa": 45.1, "shear_modulus_GPa": 7.1, "young_modulus_GPa": 20.2, "poisson_ratio": 0.43, "elastically_stable": true, "elastic_constants_GPa": {"C11": 55.3, "C12": 35.5, "C13": 39.2, "C33": 73.6, "C44": 2.9, "C66": 15.0, "C16": -2.1}, "density_g_per_cm3": 5.22, "hydrostatic_bulk_modulus_GPa": 44.5, "bulk_modulus_bounds_GPa": [44.5, 45.8], "shear_modulus_bounds_GPa": [5.4, 8.8], "universal_anisotropy_index": 3.3, "bulk_over_shear_modulus": 6.35, "young_moduli_along_x_y_z_GPa": [27.6, 27.6, 39.8], "linear_compressibilities_along_x_y_z_per_TPa": [9.53, 9.53, 3.44], "longitudinal_sound_speed_km_per_s": 3.24, "transverse_sound_speed_km_per_s": 1.17, "mean_sound_speed_km_per_s": 1.33, "debye_temperature_K": 150, "minimum_lattice_thermal_conductivity_W_per_m_K": 0.45}, "ground_state": {"method": "r²SCAN", "program": "dft", "energy_above_hull_meV_per_atom": 24, "magnetic_order": "none"}, "notes_on_the_results": {"notes": ["The crystal is so anisotropic that its polycrystal's shear modulus, and what follows from that, is only a rough guide."]}, "run_times": {"this_property": ["r²SCAN relaxation in a fixed cell for the elastic constants, 5 runs (10 atoms, 5×5×5 k-mesh): from 12 s (2 steps) to 1.8 min (6 steps) on 4 vCPUs (Intel Xeon), summing to 4.1 min."]}}